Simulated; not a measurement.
{"material": "amorphous SiO₂/largely crystalline HfO₂ with an oxide layer of U, at 3.6×10¹⁴ cations/cm²", "family": "thinner and thicker dipole layers between amorphous silica and largely crystalline hafnia", "design": {"dopant": "U", "codopant": null, "share": 50, "cations": 4}, "added_cations_1e14_per_cm2": {"U": 3.63}, "method": "Learned potentials made this structure. NEP89 quenched the two films, and PET-MAD relaxed them, and then, with every mass set to 25 u, melted the middle of the stack at 5000 K, held it at 3200 K for 4.5 ps, cooled it to 1400 K in 9 ps and then to 100 K, and relaxed it. r²SCAN at 500 eV (PAW, Γ point, dipole correction) then relaxed it for up to 12 steps, towards 0.12 eV/Å. Atoms tagged 0 stayed where the potentials put them, and those tagged 2 moved as one body. The undoped stacks' and crystalline oxides' values were calculated beforehand in the DFT code, with the same PAW files. A threshold shift is the vacuum step of a blank, which is the same stack with a layer of HfO₂, less this stack's. The blank's layer has as many cations as this one. What HSE06 adds to the blank is taken from a blank with eight. No cell was tested for whether bonds still join the silica to the hafnia.", "check_against_measurements": "At this dose the method failed its check. With La, Al and Y, mean shifts from the blank were 0.165 V off, where predicting no shift gives 0.166, though the three came out in the measured order. From the stack with no layer, which wasn't the check's zero, they were 0.05 V off. The measured values were interpolated or scaled from other doses, and the other elements and quantities are unchecked at this one. No measured shift was compared for U.", "limits": "There is no silicon channel, gate metal or fixed charge, and the layer was put at the interface by hand. The potentials have no explicit long-range electrostatics. PET-MAD's energies favour large dipoles more than r²SCAN's do, so it probably exaggerates differences between layers. The slab's free faces can set its gap. The melt's height is fixed by an assumed volume for each oxide, which the added thickness mostly repeats.", "note": "This is one small glass. Its step scatters from glass to glass by 0.6 to 1.2 V, depending on the layer, so only the mean of many is a prediction. A state's shares are as the DFT code divides it among the atoms, and another division would give other shares.", "zero_of_the_shifts": "The blank only adds HfO₂ to HfO₂, which should shift nothing, yet its vacuum step lies 0.21 ± 0.05 V from that of the stack with no layer, for an unknown cause. So the zero of these shifts is unsure by about that much, and those from the blank were mostly more negative than the measured ones.", "threshold_shift_of_all_cells_V": {"mean": -0.295, "standard_error": 0.068, "cells": 122, "mean_from_the_stack_with_no_layer": -0.094}, "r2SCAN": {"vacuum_step_hafnia_less_silica_eV": -2.074, "slab_gap_eV": 0.962, "highest_filled_state_shares": {"O": 0.92, "Si": 0.03, "Hf": 0.0, "U": 0.05}, "lowest_empty_state_shares": {"O": 0.1, "Si": 0.0, "Hf": 0.0, "U": 0.9}, "threshold_shift_V": -0.297, "largest_force_left_eV_per_angstrom": 0.11, "dopants": {"U": {"effective_coordination_number": 4.29, "oxygen_bond_angstrom": 2.008, "share_of_its_oxygens_on_Si": 0.21, "share_of_its_oxygens_on_Hf": 0.68}}, "Si_O_Si_bridges": 42, "oxygens_on_one_Si": 13, "O_O_bonds": 0}, "structure_from_the_learned_potentials": {"cell_angstrom": [10.5, 10.5, 29.0], "elements": "O O Si O Si Si Si O O O O Si O O O O O O O Si O Si O Si O Si Si O O Si O Si O O O O O Si O O Si O Si Si O O Si O O O O Si Si O O O Si O Si O O O O O O O O Si O Si Si O O O O O Hf O O Hf Hf Hf O O Hf O O O O O Hf O O Hf Hf Hf Hf O O O O O Hf O Hf O O O Hf O O O O O O O Hf Hf Hf Hf Hf O Hf Hf O O O O O O Hf O O Hf O O O Hf O O Hf O O O O O O U U O O O U O U O O O O O", "tags": "1010111001001001011010101001001001000011101110100000010011100111011000101121211111112112222112121211112112212112222211111121211111112111122111111111111111111111", "positions_angstrom": [[3.75, 1.205, 10.022], [4.858, 1.587, 7.706], [4.922, 6.777, 9.581], [4.294, 5.002, 6.784], [0.725, 8.038, 11.447], [4.726, 1.552, 11.288], [1.937, 5.625, 13.001], [9.667, 4.363, 6.189], [8.791, 8.791, 8.332], [5.214, 1.08, 16.837], [9.619, 6.216, 7.852], [8.195, 3.984, 6.809], [4.12, 5.67, 10.459], [8.882, 0.385, 5.237], [7.023, 5.058, 6.453], [1.764, 9.274, 11.648], [2.601, 3.229, 5.973], [3.422, 4.957, 12.875], [0.999, 9.009, 14.535], [2.325, 1.642, 6.073], [5.874, 9.034, 15.593], [7.65, 1.052, 6.083], [8.826, 0.82, 12.497], [9.894, 7.629, 8.588], [5.648, 8.788, 12.947], [5.708, 5.776, 7.041], [1.197, 8.036, 6.313], [8.04, 5.148, 13.768], [0.794, 8.129, 7.91], [0.125, 5.529, 6.758], [5.66, 7.838, 10.518], [8.999, 10.402, 8.338], [2.305, 1.253, 7.677], [10.225, 3.916, 10.429], [0.942, 1.291, 5.331], [7.701, 0.554, 7.635], [5.988, 5.991, 8.629], [3.509, 1.893, 8.583], [6.243, 1.118, 11.069], [7.575, 7.206, 12.246], [4.544, 4.714, 11.684], [0.524, 9.231, 5.46], [6.624, 8.4, 11.707], [5.163, 8.248, 14.388], [1.616, 6.738, 11.917], [8.339, 3.732, 8.406], [9.993, 8.609, 14.043], [3.242, 3.494, 8.593], [4.696, 9.592, 7.149], [5.389, 7.23, 6.379], [7.774, 2.646, 6.03], [4.857, 0.524, 6.448], [4.173, 8.086, 7.057], [7.997, 5.075, 10.849], [3.883, 7.493, 8.551], [3.593, 0.827, 5.464], [8.668, 3.823, 10.024], [5.249, 6.626, 14.526], [7.463, 5.611, 12.286], [1.544, 5.079, 7.418], [6.196, 0.616, 5.55], [7.992, 0.254, 17.029], [4.583, 3.165, 11.379], [10.386, 7.594, 10.136], [0.556, 6.672, 5.692], [9.002, 0.459, 9.836], [3.168, 3.258, 15.29], [10.387, 0.167, 5.817], [2.803, 8.039, 6.196], [2.924, 4.26, 7.188], [7.894, 0.728, 11.094], [10.269, 0.291, 7.428], [4.882, 2.702, 20.517], [8.438, 1.001, 20.946], [5.991, 4.454, 21.939], [7.841, 2.792, 15.872], [1.716, 6.2, 22.916], [4.924, 6.226, 20.474], [9.421, 2.94, 13.644], [1.16, 2.298, 19.23], [7.113, 4.521, 15.467], [2.488, 10.259, 13.251], [5.917, 5.184, 12.31], [8.267, 7.931, 21.014], [9.401, 0.951, 22.694], [7.402, 2.733, 19.274], [0.119, 0.442, 19.194], [5.989, 0.953, 21.946], [8.187, 2.701, 23.04], [3.046, 7.952, 22.877], [6.879, 6.206, 21.321], [2.473, 6.155, 21.082], [2.078, 9.317, 17.25], [1.716, 9.697, 22.919], [4.016, 7.991, 21.136], [6.88, 2.702, 21.321], [1.62, 1.941, 15.583], [8.185, 6.196, 23.036], [6.574, 1.046, 14.283], [3.078, 0.625, 15.14], [3.168, 7.736, 19.183], [9.754, 2.689, 18.513], [9.403, 4.452, 22.681], [7.061, 10.192, 19.303], [6.178, 9.912, 17.375], [3.042, 0.949, 22.867], [10.465, 2.694, 21.977], [0.869, 6.612, 16.806], [6.88, 9.703, 21.324], [8.466, 4.481, 20.908], [0.28, 4.828, 19.154], [8.185, 9.697, 23.047], [10.464, 6.199, 21.98], [10.463, 9.697, 21.989], [5.989, 7.953, 21.948], [0.676, 4.447, 23.754], [3.958, 4.431, 21.049], [3.979, 0.966, 21.046], [4.764, 1.753, 15.069], [8.599, 4.382, 18.844], [4.076, 5.146, 15.26], [6.986, 5.681, 19.188], [9.401, 7.952, 22.689], [2.236, 7.939, 15.903], [3.044, 4.453, 22.866], [5.492, 3.681, 14.63], [2.71, 0.847, 19.451], [5.697, 8.103, 18.143], [8.787, 9.482, 14.565], [3.294, 4.913, 18.995], [5.104, 6.315, 18.314], [2.421, 9.485, 21.075], [0.676, 0.952, 23.763], [8.595, 1.021, 18.861], [0.529, 3.802, 15.931], [3.537, 8.631, 14.387], [0.57, 7.828, 19.359], [1.715, 2.698, 22.914], [0.675, 7.946, 23.761], [4.865, 9.726, 20.576], [1.652, 9.613, 19.14], [3.54, 6.546, 16.752], [1.069, 1.764, 10.959], [2.337, 2.905, 20.96], [5.616, 5.079, 16.758], [10.161, 1.158, 15.685], [9.733, 7.084, 14.695], [1.686, 6.254, 18.996], [10.407, 2.486, 12.102], [10.021, 8.348, 12.481], [4.075, 0.924, 12.671], [1.871, 2.257, 17.499], [10.335, 5.368, 15.32], [8.664, 5.151, 16.808], [8.424, 1.046, 14.864], [0.742, 4.588, 13.201], [8.228, 2.501, 10.872], [7.527, 9.583, 11.206], [2.122, 6.148, 14.568], [1.214, 1.279, 13.553]]}, "structure_after_r2SCAN": {"cell_angstrom": [10.5, 10.5, 29.0], "elements": "O O Si O Si Si Si O O O O Si O O O O O O O Si O Si O Si O Si Si O O Si O Si O O O O O Si O O Si O Si Si O O Si O O O O Si Si O O O Si O Si O O O O O O O O Si O Si Si O O O O O Hf O O Hf Hf Hf O O Hf O O O O O Hf O O Hf Hf Hf Hf O O O O O Hf O Hf O O O Hf O O O O O O O Hf Hf Hf Hf Hf O Hf Hf O O O O O O Hf O O Hf O O O Hf O O Hf O O O O O O U U O O O U O U O O O O O", "tags": "1010111001001001011010101001001001000011101110100000010011100111011000101121211111112112222112121211112112212112222211111121211111112111122111111111111111111111", "positions_angstrom": [[3.701, 1.194, 10.027], [4.858, 1.587, 7.706], [4.901, 6.754, 9.557], [4.294, 5.002, 6.784], [0.67, 8.085, 11.383], [4.669, 1.548, 11.283], [1.817, 5.627, 12.898], [9.667, 4.363, 6.189], [8.791, 8.791, 8.332], [4.997, 1.02, 16.659], [9.619, 6.216, 7.852], [8.195, 3.984, 6.809], [4.06, 5.657, 10.41], [8.882, 0.385, 5.237], [7.023, 5.058, 6.453], [1.72, 9.31, 11.541], [2.601, 3.229, 5.973], [3.296, 4.935, 12.79], [0.864, 8.993, 14.406], [2.325, 1.642, 6.073], [5.757, 8.927, 15.467], [7.65, 1.052, 6.083], [8.711, 0.832, 12.484], [9.894, 7.629, 8.588], [5.497, 8.743, 12.858], [5.708, 5.776, 7.041], [1.197, 8.036, 6.313], [7.943, 5.101, 13.72], [0.794, 8.129, 7.91], [0.125, 5.529, 6.758], [5.65, 7.804, 10.484], [8.999, 10.402, 8.338], [2.305, 1.253, 7.677], [10.17, 3.903, 10.429], [0.942, 1.291, 5.331], [7.701, 0.554, 7.635], [5.988, 5.991, 8.629], [3.509, 1.893, 8.583], [6.176, 1.113, 11.064], [7.515, 7.214, 12.272], [4.468, 4.711, 11.639], [0.524, 9.231, 5.46], [6.562, 8.39, 11.68], [5.008, 8.163, 14.28], [1.56, 6.805, 11.889], [8.339, 3.732, 8.406], [9.848, 8.622, 13.914], [3.242, 3.494, 8.593], [4.696, 9.592, 7.149], [5.389, 7.23, 6.379], [7.774, 2.646, 6.03], [4.857, 0.524, 6.448], [4.173, 8.086, 7.057], [7.954, 5.093, 10.826], [3.883, 7.493, 8.551], [3.593, 0.827, 5.464], [8.614, 3.83, 10.008], [5.071, 6.546, 14.432], [7.387, 5.619, 12.243], [1.544, 5.079, 7.418], [6.196, 0.616, 5.55], [7.741, 0.215, 16.896], [4.538, 3.157, 11.374], [10.356, 7.538, 10.118], [0.556, 6.672, 5.692], [8.966, 0.457, 9.843], [2.975, 3.197, 15.17], [10.387, 0.167, 5.817], [2.803, 8.039, 6.196], [2.924, 4.26, 7.188], [7.82, 0.722, 11.057], [10.269, 0.291, 7.428], [4.476, 2.636, 20.355], [8.023, 0.952, 20.799], [5.575, 4.386, 21.779], [7.584, 2.776, 15.816], [1.3, 6.133, 22.756], [4.52, 6.149, 20.299], [9.394, 2.914, 13.694], [0.792, 2.249, 19.094], [6.86, 4.496, 15.366], [2.391, 10.23, 13.187], [5.838, 5.203, 12.256], [7.854, 7.87, 20.855], [8.985, 0.884, 22.533], [7.02, 2.704, 19.119], [-0.269, 0.387, 19.042], [5.573, 0.886, 21.786], [7.771, 2.634, 22.88], [2.629, 7.884, 22.717], [6.463, 6.138, 21.16], [2.072, 6.094, 20.924], [1.736, 9.271, 17.118], [1.3, 9.63, 22.759], [3.599, 7.918, 20.982], [6.463, 2.635, 21.161], [1.433, 1.896, 15.49], [7.769, 6.128, 22.876], [6.44, 1.02, 14.167], [2.884, 0.572, 15.083], [2.773, 7.668, 19.013], [9.398, 2.654, 18.381], [8.987, 4.384, 22.521], [6.692, 10.15, 19.151], [5.93, 9.861, 17.212], [2.625, 0.882, 22.707], [10.048, 2.626, 21.817], [0.596, 6.55, 16.608], [6.463, 9.636, 21.164], [8.063, 4.416, 20.753], [-0.102, 4.782, 19.064], [7.768, 9.63, 22.886], [10.047, 6.132, 21.82], [10.047, 9.63, 21.829], [5.572, 7.886, 21.788], [0.26, 4.379, 23.593], [3.546, 4.362, 20.899], [3.578, 0.898, 20.895], [4.586, 1.71, 14.886], [8.25, 4.339, 18.702], [3.845, 5.081, 15.149], [6.649, 5.665, 19.044], [8.985, 7.884, 22.529], [2.03, 7.909, 15.783], [2.627, 4.386, 22.705], [5.289, 3.64, 14.477], [2.306, 0.767, 19.306], [5.33, 8.075, 18.009], [8.658, 9.472, 14.505], [2.839, 4.809, 18.836], [4.781, 6.289, 18.17], [2.002, 9.395, 20.915], [0.26, 0.884, 23.602], [8.232, 0.996, 18.72], [0.368, 3.818, 15.813], [3.393, 8.583, 14.31], [0.182, 7.723, 19.163], [1.299, 2.631, 22.754], [0.259, 7.878, 23.601], [4.45, 9.654, 20.421], [1.243, 9.553, 18.987], [3.285, 6.486, 16.63], [0.978, 1.706, 10.895], [1.942, 2.833, 20.815], [5.361, 5.01, 16.657], [10.0, 1.086, 15.632], [9.615, 7.056, 14.456], [1.316, 6.183, 18.814], [10.345, 2.464, 12.044], [9.928, 8.477, 12.341], [4.003, 0.945, 12.69], [1.577, 2.272, 17.4], [10.098, 5.31, 15.124], [8.46, 5.141, 16.63], [8.278, 1.064, 14.761], [0.601, 4.602, 13.054], [8.153, 2.513, 10.846], [7.451, 9.583, 11.19], [1.948, 6.096, 14.475], [1.108, 1.252, 13.455]]}, "run_times": ["melt and quench of 2 cells with the learned potential PET-MAD, 64 runs (160 atoms): 1,976 to 4,891 s each on 4 vCPUs (AMD EPYC, Intel Xeon).", "r²SCAN relaxation, 128 runs (160 atoms): 357 to 4,882 s each on 16 vCPUs (AMD EPYC, Intel Xeon).", "HSE06 single point, 4 runs (160 atoms): 571 to 777 s each on 16 vCPUs (AMD EPYC)."]}